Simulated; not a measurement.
{"film": "amorphous Ga–Zn oxide (Ga:Zn = 5:1)", "defect": "one added H", "method": "Plane-wave PAW DFT in VASP 6.6.1, with the potentials In_d, Ga_d_GW, Zn, O and H, at 450 eV, in a periodic amorphous cell of about 72 metal atoms, made self-consistent at the one k-point (¼, ¼, ¼). Each run begins with a rough one in PBEsol, which in a charged cell gives a BRMIX warning, as it starts from neutral atoms. Every run is a single point at a structure that r²SCAN relaxed in our DFT code, in a cell that a learned potential had quenched. A defect's structure is a minimum from a search about one site. It needn't be the lowest there, nor its charge the stable one. The cell has one defect for about 100 O, and a uniform background cancels any charge. Its O are matched to the perfect film's by the least movement, which also names any vacant site, and a distance from the defect is from the nearest of that site and its H. r²SCAN and LAK are meta-GGAs, and HSE06 is a screened hybrid. A shift is a core electron's binding energy, as XPS sees it, less its element's mean in the perfect cell. An initial-state shift has no hole, and is that of the depth of r²SCAN's 1s level, for the metals too. A shift with the hole comes from the cost in total energy of taking an electron from one atom's O 1s, In 3d, Ga 2p or Zn 2p shell and out of the cell, while the valence electrons relax, without spin, and the atoms and the other core electrons are held. That cost less the 1s level's depth is set against its mean over eight O, or two atoms of that metal, drawn at random from the perfect cell, and the difference is added to the initial-state shift. A defect's cell is aligned with the perfect one on the levels of the half of the atoms that lie furthest from the defect. The atoms described are any hydroxyl's O, the nearest metal to any H on metal and, where electrons are trapped, the nearby metal or pair of metals whose spheres gain most s electrons in r²SCAN. Beside an H, those must also match the metals that hold the electrons in our DFT code. If that leaves no O or no metal, the most changed one is added, which is that within 4 Å whose 1s level the defect moves most, up or down. In, Ga and Zn count as bonded to O within 2.65, 2.35 and 2.5 Å, and to H within 2.45, 2.2 and 2.25, and H to O within 1.3.", "film's_making": "The film is modelled by 8 cubic, periodic and stoichiometric cells of 174 atoms, with no surface and no hydrogen of their own. A learned potential cooled each from a melt, at 10 K/ps from 1,900 to 700 K, at no pressure. r²SCAN relaxed the cells to zero pressure, though a cube keeps a shear stress of about 1 GPa, and aged them: it put a vacancy (neutral, and +2) or a proton at each O, or a hydride beside each metal atom, relaxed, undid that and relaxed again, and kept any form that was over 0.04 eV lower with no O–O or metal–metal bond. A wider search can still find lower ones. A sputtered or ALD film isn't made so, and its structure may differ.", "known_errors": "An initial-state shift can have the wrong sign beside a defect: in our first 450 or so defects, r²SCAN's hole added 0.4 to 1.0 eV at a hydroxyl, and took 0.3 to 1.0 eV from a metal with trapped electrons, 0.2 ± 0.1 from a hydride's metal and 0.1 ± 0.2 from an O beside a vacancy. Beside a charged defect that was alone, with no free carriers, the shifts would be roughly 0.2 eV higher for each positive charge and lower for each negative one, which can be 100% of them, and that isn't added. The few drawn atoms leave the zero of the shifts with a hole unsure by about 0.04 eV, or 8% of a shift of 0.5 eV. In five defects' cells, a cutoff of 600 eV or four k-points moved r²SCAN's shifts by at most 0.01 eV, or 2% of their mean size. Between gases, such shifts were within about 5% of those of PySCF with all electrons, though each metal had only two or three gases. No larger cell was tried, and no second code has repeated a film.", "lab_check": "Against hydroxyls' measured O 1s shifts in eight crystalline hydroxides and oxyhydroxides, r²SCAN's were 14% (0.16 eV) off on average, mostly too small, which passes our bar of 25%. LAK's and HSE06's were 12% off. In amorphous InGaZnO₄, ZnGa₂O₄ and ZnAl₂O₄, seven separations of O 1s from a metal's line, less the same in that metal's own oxide, were 92% (0.23 eV) off in r²SCAN, which misses that bar, though the sources themselves scatter by 0.1 to 0.3 eV. The shifts of metal–metal bonds in GaSe and InSe had the right sign and were 33% too small, but are too few for a test. No shift at a vacancy or a hydride was checked.", "series": "XPS shifts: added H atoms in amorphous Ga–Zn oxide (Ga:Zn = 5:1)", "cell": {"name": "cell 2, site 108", "atoms_with_no_defect": "Ga60 Zn12 O102", "side_Å": 12.89, "film's_density_g/cm³": 5.2}, "charge": "+1", "hydrogen_is": "a hydroxyl", "atoms_within_4_Å_of_the_defect_or_described_below,_by_their_numbers_in_this_cell,_xyz_in_Å": "H 174: 0.00 0.00 0.00; O 134: 0.26 -0.99 -0.19; O 158: -0.33 1.35 0.28; Ga 42: 0.07 -1.19 -2.02; Ga 38: -0.72 -2.02 1.06; Zn 67: 1.52 1.66 0.92; O 124: -1.36 -0.52 2.17; Ga 20: -2.09 0.97 1.35; Ga 8: -1.20 2.29 -1.04; O 72: 0.68 -2.01 2.26; O 108: -2.73 1.41 -0.40; O 104: -1.52 -0.66 -2.63; O 136: 1.21 0.90 2.72; O 143: 2.58 1.70 -0.69; O 157: 1.53 -0.36 -2.78; O 107: -2.53 -2.15 0.54; Ga 12: -0.03 -0.24 3.47; Ga 57: 2.98 0.28 -1.85; Ga 40: 2.34 -2.26 1.49; O 100: 3.28 -0.70 1.62; O 154: -1.01 2.25 -2.82; O 92: 0.22 -3.01 -2.23; O 120: -1.82 2.59 2.26; O 164: -0.62 -3.90 0.39; O 115: 2.15 -3.34 0.00", "atoms": [{"line": "O 1s of atom 134", "is": "a hydroxyl's O", "neighbours_(and_how_many_O_each_metal_has)": "Ga at 1.84 Å (4 O), Ga at 1.89 Å (5 O); H at 1.044 Å", "from_the_defect_Å": 1.04, "in_the_perfect_film": "Ga at 1.83 Å (4 O), Ga at 1.87 Å (5 O), Zn at 2.07 Å (5 O)", "moved_from_there_Å": 0.39, "initial-state_shift_in_r²SCAN_eV": 0.5, "of_which_the_change_from_the_perfect_film_eV": 0.61, "shift_with_the_hole_eV": {"r²SCAN": 0.95, "LAK": 1.03, "HSE06": 0.95}}, {"line": "Ga 2p of atom 12", "is": "the most changed metal within 4 Å", "neighbours": "O at 1.85, 1.88, 1.89, 1.93 and 2.26 Å; nearest metal Ga at 3.08 Å", "from_the_defect_Å": 3.48, "in_the_perfect_film": "O at 1.84, 1.87, 1.90, 2.00 and 2.30 Å; nearest metal Ga at 3.11 Å", "moved_from_there_Å": 0.16, "initial-state_shift_in_r²SCAN_eV": -0.09, "of_which_the_change_from_the_perfect_film_eV": -0.36, "shift_with_the_hole_eV": {"r²SCAN": -0.09, "LAK": -0.09, "HSE06": -0.09}}], "other_atoms_within_4_Å": {"columns": "the atom (and its neighbours), its distance from the defect in Å, its initial-state shift in r²SCAN, and the change in that from the perfect film, in eV", "rows": ["O 158 (Ga2Zn, was Ga3Zn) 1.41 -0.17 -0.06", "Ga 42 (4 O) 2.34 -0.40 0.21", "Ga 38 (5 O) 2.39 0.04 -0.03", "Zn 67 (4 O, was 5 O) 2.43 0.07 0.14", "O 124 (Ga3) 2.62 -0.05 -0.26", "Ga 20 (5 O) 2.67 0.35 -0.17", "Ga 8 (4 O) 2.79 0.11 -0.07", "O 72 (Ga4) 3.10 -0.13 -0.01", "O 108 (Ga3) 3.10 0.64 -0.09", "O 104 (Ga2) 3.11 -0.76 0.16", "O 136 (Ga2Zn) 3.11 -0.20 -0.02", "O 143 (Ga2Zn) 3.17 0.20 0.29", "O 157 (Ga2Zn) 3.20 -0.01 0.05", "O 107 (Ga3) 3.36 0.07 -0.14", "Ga 57 (4 O) 3.52 0.03 0.20", "Ga 40 (4 O) 3.57 -0.14 -0.32", "O 100 (Ga2Zn, was Ga2Zn2) 3.72 -0.02 -0.50", "O 154 (Ga2Zn) 3.74 0.47 0.11", "O 92 (Ga3) 3.75 0.04 0.07", "O 120 (Ga3) 3.89 0.39 -0.09", "O 164 (Ga3, was Ga4) 3.97 0.30 0.03", "O 115 (Ga3) 3.98 0.09 -0.18"]}, "initial-state_shifts_in_r²SCAN_of_the_cell's_101_O_other_than_a_hydroxyl's": {"mean_change_from_the_perfect_film_of_the_15_within_4_Å_eV": -0.04, "greatest_eV": {"here": 0.78, "at_the_same_sites_in_the_perfect_film": 0.72}, "number_over_+0.8_eV": {"here": 0, "at_the_same_sites_in_the_perfect_film": 0}}, "rough_addition_to_the_shifts_beside_the_defect_if_it_were_alone,_with_no_background_or_free_carriers,_as_a_point_charge_in_the_film's_calculated_static_permittivity_eV": 0.23, "mean_seconds_for_one_hole_on_16_vCPUs,_with_the_last_two_starting_from_r²SCAN's_orbitals": {"the start in PBEsol": 336, "r²SCAN": 388, "LAK": 396, "HSE06": 3319}, "run_times": ["r²SCAN ground state, with core levels and field gradients, in VASP, 2 runs (174 to 175 atoms): 493 to 600 s each on 16 vCPUs (AMD EPYC, Intel Xeon).", "single points with a core hole in r²SCAN, then LAK, then HSE06, in VASP, 2 runs (175 atoms): 4,005 to 4,876 s each on 16 vCPUs (AMD EPYC).", "LAK ground state, with core levels and field gradients, in VASP (175 atoms): 687 s on 16 vCPUs (AMD EPYC).", "HSE06 ground state, with core levels and field gradients, in VASP (175 atoms): 3,184 s on 16 vCPUs (AMD EPYC)."]}